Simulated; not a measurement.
{"film": "amorphous In–Ga–Zn oxide (In:Ga:Zn = 3:1:2)", "defect": "two H in an oxygen vacancy", "method": "Plane-wave PAW DFT in VASP 6.6.1, with the potentials In_d, Ga_d_GW, Zn, O and H, at 450 eV, in a periodic amorphous cell of about 72 metal atoms, made self-consistent at the one k-point (¼, ¼, ¼). Each run begins with a rough one in PBEsol, which in a charged cell gives a BRMIX warning, as it starts from neutral atoms. Every run is a single point at a structure that r²SCAN relaxed in our DFT code, in a cell that a learned potential had quenched. A defect's structure is a minimum from a search about one site. It needn't be the lowest there, nor its charge the stable one. The cell has one defect for about 100 O, and a uniform background cancels any charge. Its O are matched to the perfect film's by the least movement, which also names any vacant site, and a distance from the defect is from the nearest of that site and its H. r²SCAN and LAK are meta-GGAs, and HSE06 is a screened hybrid. A quadrupole coupling, as NMR sees it, is C_Q = eQV_zz/h, where V_zz is the largest principal value in size of the electric field gradient at the nucleus, with the atoms at rest and no spin. η is that tensor's asymmetry, from 0 to 1, and near 1 the sign of C_Q means little. Q is 2.85783 for ²H, −25.58 for ¹⁷O, 772 for ¹¹⁵In, 107 for ⁷¹Ga and 122 for ⁶⁷Zn, in mb (Pyykkö, Mol. Phys. 116, 1328, 2018), the last good to 8%. The cores are frozen, so their polarisation is left out. The atoms described are any H, any hydroxyl's O, the nearest metal to any H on metal and, where electrons are trapped, the nearby metal or pair of metals whose spheres gain most s electrons in r²SCAN. Beside an H, those must also match the metals that hold the electrons in our DFT code. If that leaves no O or no metal, the most changed one is added, which is that within 4 Å whose 1s level the defect moves most, up or down. In, Ga and Zn count as bonded to O within 2.65, 2.35 and 2.5 Å, and to H within 2.45, 2.2 and 2.25, and H to O within 1.3.", "film's_making": "The film is modelled by 7 cubic, periodic and stoichiometric cells of 168 atoms, with no surface and no hydrogen of their own. A learned potential cooled each from a melt, at 10 K/ps from 1,900 to 700 K, at no pressure. 1 more of this film's cells was dropped for beginning to crystallise. r²SCAN relaxed the cells to zero pressure, though a cube keeps a shear stress of about 1 GPa, and aged them: it put a vacancy (neutral, and +2) or a proton at each O, or a hydride beside each metal atom, relaxed, undid that and relaxed again, and kept any form that was over 0.04 eV lower with no O–O or metal–metal bond. A wider search can still find lower ones. A sputtered or ALD film isn't made so, and its structure may differ.", "known_errors": "Against PySCF's r²SCAN with all electrons in 11 small molecules, the gradients at In, Ga and Zn were on average 10 to 12% too small with the usual potentials, and 2 to 4% with semicore ones, which free the next s and p shells. With either they were about 4% too small at O, and 3% too large at H. In four cells of amorphous InGaZnO₄, semicore potentials raised In's by 10%, Ga's by 9% and Zn's by 4%. No value here is corrected for that. In five defects' cells with the usual potentials, a cutoff of 600 eV or four k-points moved an element's in r²SCAN by under 1% on average. No larger cell was tried, and no second code has repeated a film.", "lab_check": "Against seven measured couplings of Zn, Ga and O in crystalline oxides and hydroxides, r²SCAN's median miss was 20%, which misses our bar of 15%, LAK's 20% and HSE06's 18%. r²SCAN's were 20 to 26% too small at three Ga, 43% at the one Zn, and up to 17% too large at three O. With semicore potentials, which we tried afterwards, its median miss was 18%. We found none at In or H, or in a film.", "series": "Quadrupole couplings: pairs of H in oxygen vacancies in amorphous In–Ga–Zn oxide (In:Ga:Zn = 3:1:2)", "cell": {"name": "cell 6, site 148", "atoms_with_no_defect": "In36 Ga12 Zn24 O96", "side_Å": 12.86, "film's_density_g/cm³": 6.19}, "charge": "+2", "hydrogen_is": "one H on metal and a hydroxyl", "metals_about_the_vacant_site_in_the_perfect_film": "InZn2", "atoms_within_4_Å_of_the_defect_or_described_below,_by_their_numbers_in_this_cell,_xyz_in_Å": "the vacant site: 0.16 0.23 -0.11; H 167: 0.00 0.00 0.00; H 168: -1.71 -2.36 -0.78; O 77: -1.85 -3.03 -0.06; O 82: -1.69 -1.39 -2.20; Zn 58: -1.46 0.14 -1.11; Zn 71: -0.60 0.31 1.75; In 10: 1.63 -1.29 -0.06; In 33: -0.89 -4.64 -1.17; Zn 50: -0.80 -2.72 1.52; O 135: 0.69 -2.93 -1.16; Ga 45: -3.55 -1.48 -2.36; O 120: -4.39 -2.12 -0.89; In 16: -3.62 -1.50 1.00; O 125: 0.94 -2.06 1.80; O 83: -1.59 1.96 -1.66; O 72: -3.05 0.22 0.00; O 108: -1.26 2.13 1.83; In 14: 0.31 -2.21 -3.08; O 73: -1.85 -1.14 2.18; O 100: 3.22 0.21 0.26; O 154: -0.81 -4.03 -3.29; O 141: 2.16 2.01 -1.81; O 139: 2.19 -1.00 -2.29; O 143: 2.11 2.32 1.37; In 11: 0.22 2.80 -2.10; O 158: 0.80 0.29 3.20; Ga 37: 3.05 2.05 -0.21; O 76: -2.90 -5.47 -1.86; O 101: 0.46 0.98 -3.58; O 86: -4.40 -3.42 1.42; Ga 40: 2.21 0.67 -3.11; Zn 67: -2.92 2.18 0.52; O 165: -3.84 -2.63 -3.81; O 97: -1.73 -5.86 0.62; O 75: 0.00 4.04 -0.36; In 25: 0.46 3.54 1.82; In 12: 2.88 0.77 2.60; In 8: -3.01 -4.79 2.02; Ga 42: 0.72 -1.54 3.57; O 114: -1.07 -4.23 2.68", "nuclei": [{"nucleus": "²H of atom 167", "is": "an H on metal", "neighbours_(and_how_many_O_each_metal_has)": "Zn at 1.84 Å (3 O), Zn at 1.88 Å (3 O), In at 2.08 Å (5 O); nearest O at 2.89 and 3.02 Å", "C_Q_MHz": {"r²SCAN": -0.03, "LAK": -0.031, "HSE06": -0.032}, "η": {"r²SCAN": 0.46, "LAK": 0.48, "HSE06": 0.44}}, {"nucleus": "²H of atom 168", "is": "a hydroxyl's H", "neighbours_(and_how_many_O_each_metal_has)": "nearest O at 0.993 and 1.72 Å; its O has Zn at 1.92 Å (4 O), In at 2.18 Å (7 O), In at 2.57 Å (6 O)", "C_Q_MHz": {"r²SCAN": 0.207, "LAK": 0.205, "HSE06": 0.208}, "η": {"r²SCAN": 0.08, "LAK": 0.08, "HSE06": 0.08}}, {"nucleus": "¹⁷O of atom 77", "is": "a hydroxyl's O", "neighbours_(and_how_many_O_each_metal_has)": "Zn at 1.92 Å (4 O), In at 2.18 Å (7 O), In at 2.57 Å (6 O); H at 0.993 Å", "from_the_defect_Å": 0.99, "in_the_perfect_film": "Zn at 1.88 Å (4 O), In at 2.14 Å (7 O), In at 2.26 Å (6 O), In at 2.28 Å (6 O)", "moved_from_there_Å": 0.46, "in_the_perfect_film_in_r²SCAN": {"C_Q_MHz": -2.84, "η": 0.59}, "C_Q_MHz": {"r²SCAN": -4.93, "LAK": -5.23, "HSE06": -4.93}, "η": {"r²SCAN": 0.92, "LAK": 0.81, "HSE06": 0.96}}, {"nucleus": "⁶⁷Zn of atom 58", "is": "the nearest metal to an H on metal", "neighbours": "O at 1.90, 1.90 and 1.94 Å; H at 1.84 Å; nearest metal Ga at 2.92 Å", "from_the_defect_Å": 1.84, "in_the_perfect_film": "O at 1.90, 1.93, 1.97 and 1.99 Å; nearest metal Ga at 2.89 Å", "moved_from_there_Å": 0.11, "in_the_perfect_film_in_r²SCAN": {"C_Q_MHz": -15.3, "η": 1.0}, "C_Q_MHz": {"r²SCAN": 23.1, "LAK": 23.2, "HSE06": 23.3}, "η": {"r²SCAN": 0.94, "LAK": 0.95, "HSE06": 0.98}}], "other_atoms_within_4_Å": {"columns": "the atom (and its neighbours), its distance from the defect in Å, C_Q in MHz in the perfect film in r²SCAN, the same here in r²SCAN, LAK and HSE06, and η here in r²SCAN", "rows": ["O 82 (InGaZn) 1.72 5.26 4.12 3.88 4.31 0.95", "Zn 71 (3 O and 1 H, was 4 O) 1.88 13.4 19.0 19.0 18.9 0.79", "In 10 (5 O and 1 H, was 6 O) 2.08 -290 39 38 -40 0.96", "In 33 (7 O) 2.46 -122 -97 -95 -101 0.68", "Zn 50 (4 O) 2.50 -32.6 18.5 18.8 19.1 0.86", "O 135 (In3Zn) 2.50 2.13 2.83 2.64 2.99 0.28", "Ga 45 (4 O) 2.58 -16.2 10.9 11.0 11.4 0.90", "O 120 (In2Ga) 2.70 5.22 5.59 5.24 5.81 0.54", "In 16 (6 O) 2.75 293 370 368 387 0.39", "O 125 (InGaZn) 2.89 3.55 -4.07 -3.83 -4.27 0.97", "O 83 (InGaZn, was InGaZn2) 2.91 3.57 4.46 4.11 4.69 0.63", "O 72 (InZn3) 3.01 2.39 -2.83 -2.69 -2.97 0.97", "O 108 (InGaZn2) 3.06 -2.07 -1.95 -1.93 -2.02 0.90", "In 14 (6 O) 3.07 -275 -282 -280 -297 0.42", "O 73 (In2Zn2) 3.07 2.76 2.75 2.66 2.81 0.69", "O 100 (In3Ga) 3.08 2.80 3.46 3.26 3.57 0.38", "O 154 (In4) 3.14 2.85 2.57 2.42 2.71 0.62", "O 141 (InGa2) 3.17 5.17 5.19 4.81 5.43 0.26", "O 139 (In3Ga) 3.22 2.96 2.56 2.40 2.67 0.94", "O 143 (In2Ga) 3.22 4.63 4.76 4.39 5.02 0.17", "In 11 (5 O) 3.25 -215 -181 -180 -190 0.45", "O 158 (InGaZn2) 3.31 1.96 1.67 1.59 1.75 0.23", "Ga 37 (4 O) 3.41 20.4 21.3 21.2 22.1 0.20", "O 76 (In4) 3.50 4.22 4.44 4.15 4.71 0.33", "O 101 (InGa2) 3.57 4.42 4.19 3.92 4.40 0.61", "O 86 (In4) 3.64 2.06 2.94 2.79 3.07 0.83", "Ga 40 (4 O) 3.66 8.6 -9.7 -9.8 -10.3 0.86", "Zn 67 (5 O, was 6 O) 3.68 12.5 14.9 15.4 15.1 0.27", "O 165 (In3Ga) 3.72 1.62 1.66 1.53 1.79 0.32", "O 97 (In4, was In4Zn) 3.78 -2.10 -2.36 -2.24 -2.48 0.44", "O 75 (In3Ga) 3.83 -2.64 -2.63 -2.46 -2.75 0.86", "In 25 (6 O) 3.84 -182 -181 -181 -188 0.61", "In 12 (6 O) 3.88 -108 -113 -111 -119 0.51", "In 8 (5 O, was 6 O) 3.93 280 269 264 282 0.29", "Ga 42 (4 O) 3.95 14.3 14.4 14.4 14.9 0.88", "O 114 (In3Zn) 3.99 1.05 0.86 0.86 0.85 0.87"]}, "run_times": ["r²SCAN ground state, with core levels and field gradients, in VASP, 2 runs (168 to 169 atoms): 606 to 914 s each on 16 vCPUs (AMD EPYC, Intel Xeon).", "LAK ground state, with core levels and field gradients, in VASP (169 atoms): 481 s on 16 vCPUs (AMD EPYC).", "HSE06 ground state, with core levels and field gradients, in VASP (169 atoms): 3,272 s on 16 vCPUs (AMD EPYC)."]}